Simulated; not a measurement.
{"formula": "NiRu2Rh2", "space_group": "C2/c", "property": "magnetic ground state among collinear orders", "method": {"name": "r²SCAN", "program": "dft", "known_error": "On metals of V to Ni other than oxides and halides in our tests, it told rightly whether a magnet has a net moment or is an antiferromagnet in 82 of 96, made strong magnets' net moments 14% too large on average, and gave moments to 13 of 22 that have no magnetic order. Its competing phases and elements may have used any of our builds. Put on one zero, their energies agreed within 0.13 meV per atom in nine of ten, but about one magnetic run in fifty ended in another state."}, "notes": ["The moments are spins alone, and a site's is that within a sphere whose radius is about 0.4 of its atom's shortest bond.", "Moments that are too large can reverse the polarisation's sign, as they do in iron.", "In our tests r²SCAN made most magnetic metals' net moments too large, a few by over half. A weak moment can be several times too large, and even a large one may not be real."], "caution": "Some of these results are doubtful; see the notes after them.", "structure": {"cell": {"a": 8.976, "b": 4.606, "c": 6.776, "beta": 111.13}, "sites": [["Ni", "4e", 0, 0.1698, 0.25], ["Ru", "8f", 0.1005, 0.3335, 0.9475], ["Rh", "8f", 0.1952, 0.1634, 0.6448]], "relaxed_in": "r²SCAN", "starting_structure": "a calculated one from the Alexandria database"}, "values": {"magnetic_order": "ferromagnetic", "kind_of_order_is_decided_in_this_method": true, "net_moment_μB_per_formula_unit": 0.98, "magnetisation_T": 0.18, "site_moments_μB": {"Ni": 0.53, "Ru": 0.11, "Rh": 0.14}, "spin_polarisation_at_fermi_level_percent": -7, "list_of_orders": [{"order": "parallel spins", "energy_meV_per_magnetic_atom": 0}, {"order": "spins opposed in none of the Ni–Ni pairs at 3.73 Å and half at 4.61 Å (0.3 μB on Ni)", "energy_meV_per_magnetic_atom": 9.2}, {"order": "spins opposed in half of the Ni–Ni pairs at 3.73 Å and 1/4 at 4.61 Å (0.3 μB on Ni)", "energy_meV_per_magnetic_atom": 9.5}, {"order": "no moments", "energy_meV_per_magnetic_atom": 10.4}]}, "ground_state": {"method": "r²SCAN", "program": "dft", "energy_above_hull_meV_per_atom": 72}, "notes_on_the_results": {"notes": ["By their coarse meshes of k-points, the list's energies can be several meV off.", "The polarisation is averaged over about 0.1 eV, and is negative since it favours the minority spin.", "This is the lowest state found from 11 collinear starts. The list's distances and energies, per Ni, are from rougher runs with fewer k-points, on the structure relaxed from parallel spins. With the two compared states relaxed and with the full k-points, the best other state lies 8.2 meV per Ni higher."]}}